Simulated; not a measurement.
{"formula": "Na6PdF12", "space_group": "P-1", "property": "orbital make-up of the electronic states", "method": {"name": "r²SCAN, with Löwdin's projections of the states", "program": "our DFT code", "known_error": "In our tests on 61 crystals, our DFT code and VASP agreed within 0.05 eV on a centre and 1 point on a share nine times in ten, but another choice of orbitals often changes a share by 10 to 60% of itself, and typically moves a centre by 0.1 eV, or by 0.3 for an early metal's d and 0.7 for a metal's p."}, "notes": ["Our DFT code projects the states on free atoms' orbitals, made orthogonal by Löwdin's method, and our own script averages over energy, so counts and shares are approximate.", "A shell's centre is the mean energy of the middle 80% of its filled states, over all its element's atoms, and its marks are the means around their 10% and 90% points. Its count includes its share of the bonds, so a formally empty shell has one too.", "What a shell has below the lowest energy that is counted, as in the 2s bands of N, O and F, is left out, so its count can be short.", "Energies are from the valence-band top, and states are counted down to −12 eV. A shell may have gaps between its marks, so its centre is a mean and needn't be a level. Weight in a distant band can pull a mark far out, and the centre too.", "The shares of the highest filled and the lowest empty state are means over any states that are degenerate with them. Those within 0.3 eV can differ, since a flatter band nearby can outweigh that state.", "The rest of the states lies in shells that aren't named, such as most elements' outer s, or in no orbital, as between the atoms. Most metals' empty p shells aren't projected on, so their neighbours' counts and shares take in part of that weight.", "The remaining notes are on the crystal's structure and ground state.", "Where the moments lie on non-metals, the gap in r²SCAN can be far narrower than a hybrid functional's.", "r²SCAN can choose the wrong magnetic order, or give one to a crystal that really has none."], "caution": "The crystal's structure or ground state is in some doubt; see the notes after the results.", "structure": {"cell": {"a": 6.347, "b": 6.42, "c": 6.508, "alpha": 101.87, "beta": 93.74, "gamma": 99.65}, "sites": [["Na", "2i", 0.1613, 0.2822, 0.6085], ["Na", "2i", 0.3041, 0.6002, 0.1259], ["Na", "2i", 0.3821, 0.8286, 0.7068], ["Pd", "1a", 0, 0, 0], ["F", "2i", 0.0321, 0.9365, 0.7034], ["F", "2i", 0.0432, 0.2964, 0.9763], ["F", "2i", 0.1293, 0.5619, 0.4386], ["F", "2i", 0.3, 0.9966, 0.0506], ["F", "2i", 0.4103, 0.5325, 0.8024], ["F", "2i", 0.4726, 0.1449, 0.5943]], "relaxed_in": "r²SCAN", "starting_structure": "a calculated one from the Alexandria database"}, "values": {"filled_shells": {"Pd 4d": {"electrons_per_atom": 7.5, "centre_eV": -3.61, "lower_mark_eV": -6.0, "upper_mark_eV": -0.6}, "F 2p": {"electrons_per_atom": 5.6, "centre_eV": -2.16, "lower_mark_eV": -4.5, "upper_mark_eV": -0.5}}, "shares_within_0.3_eV_of_the_valence_band_top_percent": {"F 2p": 97, "Pd 4d": 2, "the rest": 1}, "shares_within_0.3_eV_of_the_conduction_band_bottom_percent": {"F 2p": 98, "the rest": 2}, "shares_of_the_highest_filled_state_percent": {"F 2p": 99, "the rest": 1}, "shares_of_the_lowest_empty_state_percent": {"F 2p": 98, "the rest": 2}}, "ground_state": {"method": "r²SCAN", "program": "our DFT code", "energy_above_hull_meV_per_atom": 30, "magnetic_order": "antiferromagnetic", "kind_of_order_is_decided_in_this_method": false}, "notes_on_the_results": {"notes": ["The remaining notes are on the crystal's structure and ground state.", "The crystal's relaxation began in space group R-3 with 19 atoms in the primitive cell, and didn't keep that symmetry.", "The magnetic order is undecided, since the lowest states are too close to rank with confidence.", "Against the structure on which the magnetic orders were first compared, the lowest one's relaxation strains the crystal by up to 5.7% and shifts atoms by up to 0.24 Å."]}, "run_times": {"this_property": ["Our DFT code, r²SCAN single point with density of states (38 atoms, 4×4×4 k-mesh, 448-point k-mesh for the density of states, spin-polarised): 5.0 min on 16 vCPUs (Intel Xeon)."]}}